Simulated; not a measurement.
{"formula": "NiSi3P4", "space_group": "I-42m", "property": "Raman spectrum", "method": {"name": "harmonic modes at Γ, from force constants, Born charges and Raman tensors by perturbation theory in r²SCAN, with Placzek's formula for a powder's areas at 532 nm and 300 K, off resonance", "program": "The DFT code, with our own scripts for the modes, their symmetries and their areas", "known_error": "In our tests on 40 insulators, half of 110 measured Raman lines were met within 1.4%, and nine in ten within 7%."}, "notes": ["Strongest means of largest area. Widths aren't calculated, and a narrow line may stand taller.", "Only a few kinds of bond are examined in naming a mode's motion, so it may also stretch others.", "Stability away from Γ wasn't calculated."], "caution": "Some of these results are doubtful; see the notes after them.", "structure": {"cell": {"a": 5.17, "c": 10.368}, "sites": [["Ni", "2a", 0, 0, 0], ["Si", "2b", 0, 0, 0.5], ["Si", "4d", 0, 0.5, 0.25], ["P", "8i", 0.2412, 0.2412, 0.1186]], "relaxed_in": "r²SCAN", "starting_structure": "a measured one from the Crystallography Open Database"}, "values": {"lines_allowed_by_symmetry": 14, "strongest_line_cm-1": null, "strongest_line_percent_of_area": null, "strongest_line_efficiency_1e-9_per_cm_per_sr": null, "total_efficiency_1e-9_per_cm_per_sr": null, "lines": [{"frequency_cm-1": 149, "symmetry": "E", "area_percent_of_strongest": null, "kinetic_energy_and_motion": "P 40%, Ni 32%, Si 28%"}, {"frequency_cm-1": 192, "symmetry": "B2", "area_percent_of_strongest": null, "kinetic_energy_and_motion": "Ni 48%, P 27%, Si 25%"}, {"frequency_cm-1": 208, "symmetry": "B1", "area_percent_of_strongest": null, "kinetic_energy_and_motion": "Si 61%, P 39%"}, {"frequency_cm-1": 213, "symmetry": "E", "area_percent_of_strongest": null, "kinetic_energy_and_motion": "P 48%, Si 45%"}, {"frequency_cm-1": 311, "symmetry": "E", "area_percent_of_strongest": null, "kinetic_energy_and_motion": "Si 38%, Ni 34%, P 28%; stretches Ni–P"}, {"frequency_cm-1": 322, "symmetry": "B2", "area_percent_of_strongest": null, "kinetic_energy_and_motion": "P 39%, Si 33%, Ni 28%; stretches Ni–P"}, {"frequency_cm-1": 374, "symmetry": "A1", "area_percent_of_strongest": null, "kinetic_energy_and_motion": "P 100%"}, {"frequency_cm-1": 402, "symmetry": "A1", "area_percent_of_strongest": null, "kinetic_energy_and_motion": "P 100%"}, {"frequency_cm-1": 432, "symmetry": "E", "area_percent_of_strongest": null, "kinetic_energy_and_motion": "Si 54%, P 42%; stretches Si–P"}, {"frequency_cm-1": 453, "symmetry": "E", "area_percent_of_strongest": null, "kinetic_energy_and_motion": "Si 50%, P 49%; stretches Si–P"}, {"frequency_cm-1": 464, "symmetry": "B1", "area_percent_of_strongest": null, "kinetic_energy_and_motion": "P 61%, Si 39%; stretches Si–P"}, {"frequency_cm-1": 479, "symmetry": "B2", "area_percent_of_strongest": null, "kinetic_energy_and_motion": "Si 53%, P 46%; stretches Si–P"}, {"frequency_cm-1": 501, "symmetry": "E", "area_percent_of_strongest": null, "kinetic_energy_and_motion": "Si 53%, P 46%; stretches Si–P"}, {"frequency_cm-1": 507, "symmetry": "B2", "area_percent_of_strongest": null, "kinetic_energy_and_motion": "Si 57%, P 42%; stretches Si–P"}], "optical_modes_by_where_symmetry_allows_them": {"Raman": "2A1 + 2B1", "Raman and infrared": "4B2 + 6E", "neither Raman nor infrared": "A2"}, "mean_electronic_permittivity": 16.02}, "ground_state": {"method": "r²SCAN", "program": "dft", "energy_above_hull_meV_per_atom": 0, "magnetic_order": "none"}, "notes_on_the_results": {"notes": ["In r²SCAN the least direct gap is only 0.63 eV, under our limit of 0.7 eV, below which a response of third order depends strongly on the gap, and may not be converged. So the lines' areas are unsettled, and nothing that rests on them counts as a value.", "By the unsettled areas, the line of largest area, at 149 cm⁻¹ and of symmetry E, has an efficiency of 11447 × 10⁻⁹ per cm and steradian, and 26% of the area of all the transverse lines. Together, they have 43500 × 10⁻⁹ per cm and steradian.", "The line at 311 cm⁻¹ is 96% as strong as the strongest, so a small error could make them change places.", "With a least direct gap of only 0.63 eV in r²SCAN, the Raman strengths are rough, and in our test a gap of 1.2 eV gave ZnO the wrong strongest line. They grow fast as a gap narrows, so any error in the gap shows in them, and a laser of 2.33 eV that is near the real gap, or above it, gives other strengths, by resonance.", "Polar modes are given at their transverse frequencies, with only the Raman area that is scattered within about 15 cm⁻¹ of those. Their longitudinal and oblique waves scatter at other frequencies, up to 519 cm⁻¹, and are left out of the lines, the total and the shares.", "The remaining notes are on the crystal's structure and ground state.", "In r²SCAN, a gap as narrow as this crystal's is often half the real one, or less."]}, "run_times": {"this_property": ["r²SCAN DFPT Γ-point phonons, permittivity and Born charges with their ground state (8 atoms, 245 k-points, 1,176-point k-mesh for the density and further k-points of its own for the field's response): 49 s on 16 vCPUs (AMD EPYC).", "r²SCAN DFPT Raman tensors and χ⁽²⁾ with their ground state (8 atoms, 5×5×5 k-mesh, 14×14×14 k-mesh for the density and further k-points of its own for the field's response): 2.2 min on 16 vCPUs (AMD EPYC).", "Together these used 48 vCPU-minutes."]}}